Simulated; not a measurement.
{"material": "BiScO₃/KSbO₃ on KSbO₃(001)", "family": "junctions of perovskite oxides", "design": {"substrate": "KSbO3", "face": "001", "first": "BiScO3", "second": "KSbO3"}, "method": "PAW at 520 eV. Each layer is relaxed in r²SCAN as a strained bulk crystal. Its band edges are those of a dielectric-dependent hybrid, which is PBE0 with its share of exact exchange set once to the inverse of the layer's electronic permittivity in r²SCAN. r²SCAN adds the shifts from a finer k-mesh and from spin–orbit coupling. The potentials at the atoms of an r²SCAN superlattice line up the two layers, whose middles are held while the interfaces relax, and the barriers are the mean of its two interfaces'.", "check_against_measurements": {"summary": "The barrier for holes was compared with five measured junctions (Schafranek et al., 2011; Treske et al., 2015; Baniecki et al., 2017; Kim et al., 2019; Hoffmann et al., 2026), which are too few for a verdict. Two of the five are photoemission values that their authors think 0.3 and 0.4 eV too small, and two more junctions were left out since laboratories disagree. Its mean error was 0.58 eV in a value, more than the measured values' mean size of 0.34 eV, and 0.43 eV in a change between two junctions, which beats predicting no change (0.73 eV) only through one of the five. Two barriers calculated as 1.1 eV were measured as 0.16 and 0.30 eV, and one calculated as −0.54 eV as 0.15 eV. HSE06, which hadn't been chosen beforehand, did better on the same five, with 0.37 eV in a value and 0.16 eV in a change. The barrier for electrons did worse than predicting no change, with a mean error of 1.2 eV on six junctions, whose values were derived from valence offsets and gaps, or from tunnelling fits that their authors call underestimates (Kim et al., 2017 and 2019; Cho et al., 2021). Alloys and the gaps are unchecked.", "properties": {"barrier for holes": {"bar": "missed, with too few cases, an error in a change of 0.43 eV, against a bar of 0.35 and 0.73 for predicting no change, and an error in a value of 0.58 eV, against a bar of 0.17", "least_change_taken_as_resolved": "0.75 eV"}}, "failed": {"barrier for electrons": "an error in a change of 0.83 eV, against a bar of 0.13 and 0.27 for predicting no change"}}, "no_result": "A layer has next to no gap in r²SCAN, so it has no permittivity to set the hybrid by.", "run_times": ["r²SCAN relaxation of a strained layer in the DFT code, 4 runs (20 atoms): 31 to 76 s each on 16 vCPUs (AMD EPYC, Intel Xeon).", "r²SCAN bands and permittivity of a strained layer in the DFT code (20 atoms): 91 s on 16 vCPUs (Intel Xeon).", "r²SCAN bands and permittivity of a strained layer in the DFT code, with no result: 6 s on 16 vCPUs (AMD EPYC).", "r²SCAN relaxation of the superlattice (120 atoms): 215 s on 16 vCPUs (AMD EPYC)."]}